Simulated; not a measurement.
{"formula": "TbPtSn", "space_group": "Pnma", "property": "orbital make-up of the electronic states", "method": {"name": "r²SCAN, with Löwdin's projections of the states", "program": "our DFT code", "known_error": "In our tests on 61 crystals, our DFT code and VASP agreed within 0.05 eV on a centre and 1 point on a share nine times in ten, but another choice of orbitals often changes a share by 10 to 60% of itself, and typically moves a centre by 0.1 eV, or by 0.3 for an early metal's d and 0.7 for a metal's p."}, "notes": ["Our DFT code projects the states on free atoms' orbitals, made orthogonal by Löwdin's method, and our own script averages over energy, so counts and shares are approximate.", "A shell's centre is the mean energy of the middle 80% of its filled states, over all its element's atoms, and its marks are the means around their 10% and 90% points. Its count includes its share of the bonds, so a formally empty shell has one too.", "Energies are from the Fermi level, and states are counted down to −12 eV, or −17 for Tb 5d, Sn 5s and Sn 5p. A shell may have gaps between its marks, so its centre is a mean and needn't be a level. Weight in a distant band can pull a mark far out, and the centre too.", "Densities of states are of both spins, and are converged to about 5%, except beside narrow peaks and in dips. Those at the Fermi level are averaged over about 0.1 eV, so beside a steep edge they take in its tail.", "The rest of the states lies in shells that aren't named, such as most elements' outer s, or in no orbital, as between the atoms. Most metals' empty p shells aren't projected on, so their neighbours' counts and shares take in part of that weight.", "The d shell of Tb is wide enough to take in part of the neighbours' states, so its weight in the filled states and at the Fermi level can be too high.", "These states are calculated without spin–orbit coupling, which would split Pt 5d and Sn 5p.", "The remaining notes are on the crystal's structure and ground state.", "A real form can lie above another if it is made at high pressure or temperature. DFT can also misrank two forms, as r²SCAN puts rutile above anatase, and hcp Co above bcc.", "Tb is calculated as trivalent, with its 4f electrons held in the core, so their moment and levels are left out. Its PAW file is pslibrary's, regenerated with an added f projector that was set by agreement with VASP.", "The ground state's values with spin–orbit coupling are our DFT code's without it, plus the changes that VASP finds in r²SCAN, since our DFT code can't add it with our PAW files that hold 4f electrons in the core."], "structure": {"cell": {"a": 7.228, "b": 4.545, "c": 7.994}, "sites": [["Tb", "4c", 0.0111, 0.25, 0.1957], ["Pt", "4c", 0.2837, 0.25, 0.9097], ["Sn", "4c", 0.1773, 0.25, 0.5846]], "relaxed_in": "r²SCAN", "starting_structure": "a calculated one from the Materials Project"}, "values": {"filled_shells": {"Tb 5d": {"electrons_per_atom": 2.1, "centre_eV": -2.63, "lower_mark_eV": -6.8, "upper_mark_eV": -0.4}, "Pt 5d": {"electrons_per_atom": 9.0, "centre_eV": -3.6, "lower_mark_eV": -4.8, "upper_mark_eV": -2.2}, "Sn 5s": {"electrons_per_atom": 1.3, "centre_eV": -8.03, "lower_mark_eV": -9.6, "upper_mark_eV": -2.8}, "Sn 5p": {"electrons_per_atom": 2.9, "centre_eV": -3.12, "lower_mark_eV": -5.6, "upper_mark_eV": -0.6}}, "states_at_the_fermi_level_per_eV_per_atom": 0.44, "mean_states_per_eV_per_atom_in_ranges_from_the_fermi_level": {"−1.5 to 0 eV": 0.56, "−0.3 to 0 eV": 0.47, "0 to 0.3 eV": 0.37, "0 to 1.5 eV": 0.47}, "shares_at_the_fermi_level_percent": {"Tb 5d": 44, "Sn 5p": 28, "Pt 5d": 15, "Sn 5s": 2, "the rest": 10}, "states_at_the_fermi_level_per_eV_per_atom_of_its_element": {"Tb 5d": 0.58, "Pt 5d": 0.2, "Sn 5s": 0.032, "Sn 5p": 0.38}}, "ground_state": {"method": "r²SCAN", "program": "our DFT code", "energy_above_hull_meV_per_atom": 21, "magnetic_order_without_4f_moments": "none"}, "notes_on_the_results": {"notes": ["Within 1.5 eV of the Fermi level the density of states, per eV and atom and averaged over about 0.1 eV, is highest (1.05) at +1.15 eV. It stays above half of that from +1.02 to +1.48 eV. Within 1.5 eV of the Fermi level it is lowest (0.27) at +0.55 eV.", "The remaining notes are on the crystal's structure and ground state.", "The crystal lies 21 meV per atom above another structure of this formula, one from the Materials Project in space group P-62m."]}, "run_times": {"this_property": ["Our DFT code, r²SCAN single point with density of states (12 atoms, 200 k-points, 1,215-point k-mesh for the density of states): 46 s on 16 vCPUs (AMD EPYC)."]}}